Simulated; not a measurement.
{"material": "amorphous SiO₂/largely crystalline HfO₂ with an oxide layer of 75% Ga and 25% Sn", "family": "dipole layers between amorphous silica and largely crystalline hafnia", "design": {"dopant": "Ga", "codopant": "Sn", "share": 25}, "added_cations_1e14_per_cm2": {"Ga": 5.44, "Sn": 1.81}, "method": "Learned potentials made this structure. NEP89 quenched the two films, and PET-MAD relaxed them, and then, with every mass set to 25 u, melted the middle of the stack at 5000 K, held it at 3200 K for 4.5 ps, cooled it to 1400 K in 9 ps and then to 100 K, and relaxed it. r²SCAN at 500 eV (PAW, Γ point, dipole correction) then relaxed it for up to 12 steps, towards 0.12 eV/Å. Atoms tagged 0 stayed where the potentials put them, and those tagged 2 moved as one body. The undoped stacks' and crystalline oxides' values were calculated beforehand in the DFT code, with the same PAW files. A threshold shift is the vacuum step of a blank, which is the same stack with a layer of HfO₂, less this stack's.", "check_against_measurements": "This method missed its check: for six elements, differences between mean shifts were 0.32 V off, where 0.25 was allowed and predicting no change gives 0.44. That supports a large change's direction, and not its size. The other quantities are unchecked. No measured shift was compared for Ga. No measured shift was compared for Sn.", "limits": "There is no silicon channel, gate metal or fixed charge, and the layer was put at the interface by hand. The potentials have no explicit long-range electrostatics. PET-MAD's energies favour large dipoles more than r²SCAN's do, so it probably exaggerates differences between layers. The slab's free faces can set its gap. The melt's height is fixed by an assumed volume for each oxide, which the added thickness mostly repeats.", "note": "This is one small glass. Its step scatters from glass to glass by 0.6 to 1.2 V, depending on the layer, so only the mean of many is a prediction. A state's shares are as the DFT code divides it among the atoms, and another division would give other shares.", "zero_of_the_shifts": "The blank only adds HfO₂ to HfO₂, which should shift nothing, yet its vacuum step lies 0.26 ± 0.05 V from that of the stack with no layer, for an unknown cause. So the zero of these shifts is unsure by about that much, and those from the blank were mostly more negative than the measured ones.", "threshold_shift_of_all_cells_V": {"mean": 0.078, "standard_error": 0.067, "cells": 119, "mean_from_the_stack_with_no_layer": 0.344}, "r2SCAN": {"vacuum_step_hafnia_less_silica_eV": -2.568, "slab_gap_eV": 2.822, "highest_filled_state_shares": {"Si": 0.04, "O": 0.96, "Hf": 0.0, "Ga": 0.0, "Sn": 0.0}, "lowest_empty_state_shares": {"Si": 0.01, "O": 0.54, "Hf": 0.16, "Ga": 0.08, "Sn": 0.22}, "threshold_shift_V": 1.163, "largest_force_left_eV_per_angstrom": 0.187, "dopants": {"Ga": {"effective_coordination_number": 3.92, "oxygen_bond_angstrom": 1.861, "share_of_its_oxygens_on_Si": 0.33, "share_of_its_oxygens_on_Hf": 0.67}, "Sn": {"effective_coordination_number": 5.04, "oxygen_bond_angstrom": 2.033, "share_of_its_oxygens_on_Si": 0.2, "share_of_its_oxygens_on_Hf": 0.7}}, "Si_O_Si_bridges": 43, "oxygens_on_one_Si": 10, "O_O_bonds": 0}, "structure_from_the_learned_potentials": {"cell_angstrom": [10.5, 10.5, 28.0], "elements": "Si O Si O O Si Si O Si O O O O Si O Si O O O O Si O Si O O Si Si Si O O O O Si O O Si O O O Si O O O Si O Si O O O O O O O Si Si O O O O O O O Si Si Si O Si O O Si O O O Hf O O O Hf Hf O Hf O O O O O O O O O O Hf O O O Hf O O O Hf O O O O O Hf O O O Hf O Hf O Hf Hf O Hf O O O O O Hf Hf O Hf Hf O O O Hf O Hf Hf O O Hf O O O Hf O Hf Hf O Ga Ga O O O Ga Sn Ga O O O Sn O O Ga O O O Ga O", "tags": "000011000110111111111010000111101010110101001101010011001110000000001100122111212212122122211111112122112221221221221211122211112212211221222111111111111111111111111", "positions_angstrom": [[4.75, 7.036, 8.352], [2.42, 5.132, 5.606], [0.911, 1.338, 5.871], [9.968, 1.146, 5.102], [9.016, 1.603, 11.99], [7.134, 5.507, 9.012], [4.015, 5.354, 5.984], [6.361, 6.863, 8.562], [9.177, 10.267, 5.535], [10.31, 7.916, 9.661], [5.674, 0.226, 11.868], [8.077, 5.046, 7.705], [5.499, 3.974, 14.431], [2.101, 9.864, 12.042], [5.956, 4.582, 9.716], [10.261, 8.254, 11.266], [3.301, 4.612, 9.821], [9.318, 4.522, 12.095], [4.478, 0.212, 8.853], [2.111, 8.989, 8.844], [1.878, 4.766, 9.095], [4.184, 5.686, 7.593], [3.589, 9.425, 9.437], [8.884, 2.545, 7.817], [4.571, 6.675, 5.196], [6.017, 2.934, 5.959], [1.333, 4.062, 6.2], [5.911, 1.59, 11.064], [1.239, 8.473, 11.906], [7.214, 6.104, 12.773], [3.263, 9.925, 10.936], [9.097, 10.41, 7.175], [0.462, 4.378, 11.775], [2.568, 8.235, 5.215], [1.588, 3.557, 17.901], [8.727, 3.839, 6.844], [9.354, 9.571, 11.435], [6.75, 1.313, 9.668], [7.56, 3.459, 5.754], [8.469, 5.884, 11.78], [10.188, 4.301, 6.206], [6.595, 2.64, 12.078], [1.618, 2.688, 5.365], [0.97, 7.788, 8.568], [1.603, 6.306, 8.677], [9.938, 0.568, 11.207], [4.386, 8.223, 7.292], [0.994, 0.521, 11.732], [6.209, 0.022, 7.211], [9.846, 0.843, 9.609], [0.701, 8.116, 7.033], [10.209, 9.089, 5.014], [0.732, 4.329, 10.174], [4.63, 4.093, 10.572], [6.171, 10.5, 5.581], [0.667, 1.459, 7.471], [8.142, 5.852, 10.21], [4.499, 4.663, 12.097], [4.271, 7.891, 9.656], [5.818, 1.536, 5.119], [7.659, 10.104, 5.005], [1.819, 3.884, 7.721], [4.148, 8.184, 5.669], [5.887, 1.155, 8.32], [1.2, 8.951, 5.729], [4.926, 4.071, 5.566], [9.696, 1.158, 8.061], [5.078, 9.391, 5.08], [0.77, 3.038, 12.615], [4.19, 4.684, 13.69], [1.77, 10.483, 5.741], [5.759, 2.565, 7.53], [2.322, 0.548, 19.303], [4.466, 2.538, 22.571], [0.466, 9.542, 20.982], [4.102, 4.247, 19.449], [3.876, 2.496, 17.498], [10.333, 9.072, 19.057], [7.132, 7.788, 21.468], [5.375, 4.572, 17.38], [4.468, 6.036, 22.57], [3.323, 0.788, 22.993], [6.296, 6.462, 15.648], [5.765, 7.786, 22.94], [8.356, 7.994, 15.119], [0.468, 6.04, 20.982], [5.716, 9.54, 20.984], [8.452, 5.118, 16.899], [0.513, 4.288, 22.937], [8.242, 2.538, 21.179], [8.244, 6.038, 21.177], [6.805, 4.333, 16.01], [4.441, 7.883, 19.31], [9.776, 0.768, 14.602], [6.812, 6.711, 18.322], [4.55, 7.567, 15.529], [3.955, 6.188, 14.28], [1.693, 8.146, 19.155], [8.572, 4.288, 22.99], [8.617, 5.778, 18.89], [5.713, 2.539, 20.984], [3.324, 7.789, 22.992], [7.17, 1.336, 19.32], [0.012, 6.17, 18.058], [0.463, 2.537, 20.98], [9.717, 2.537, 22.567], [3.321, 4.289, 22.995], [5.682, 0.822, 14.644], [5.763, 4.287, 22.94], [9.72, 9.537, 22.571], [9.986, 0.482, 18.841], [9.717, 6.037, 22.568], [0.516, 0.789, 22.939], [5.036, 6.033, 18.966], [1.881, 4.288, 21.466], [2.994, 9.539, 21.18], [10.078, 0.429, 16.437], [5.716, 6.038, 20.983], [5.825, 8.888, 16.602], [8.036, 10.159, 16.954], [4.932, 0.374, 18.178], [8.574, 0.79, 22.995], [4.468, 9.538, 22.569], [7.131, 0.788, 21.469], [1.241, 5.537, 12.59], [7.651, 8.119, 16.923], [1.503, 7.213, 17.168], [10.488, 3.748, 15.007], [2.991, 2.539, 21.182], [2.995, 6.037, 21.18], [3.551, 9.444, 18.621], [5.764, 0.79, 22.942], [1.88, 0.787, 21.465], [10.427, 4.3, 16.958], [0.117, 8.857, 17.053], [8.243, 9.538, 21.186], [1.882, 7.788, 21.466], [8.734, 7.924, 18.964], [8.574, 7.785, 22.994], [0.515, 7.789, 22.938], [7.13, 4.288, 21.466], [7.02, 4.262, 19.394], [5.541, 2.751, 18.776], [8.969, 2.169, 19.054], [4.605, 2.466, 10.557], [7.069, 7.368, 14.026], [4.807, 10.108, 13.297], [6.598, 2.43, 16.971], [5.486, 8.481, 13.96], [2.99, 9.965, 13.42], [6.37, 2.378, 13.812], [9.623, 2.483, 13.649], [2.231, 1.746, 17.887], [1.185, 5.771, 15.825], [3.12, 8.562, 16.758], [9.482, 7.102, 12.052], [6.205, 0.456, 16.62], [2.968, 3.837, 14.293], [9.628, 4.054, 19.083], [3.319, 4.262, 17.63], [7.882, 3.054, 14.621], [3.324, 6.117, 17.519], [9.524, 2.352, 17.118], [1.394, 4.733, 14.228], [1.463, 0.821, 16.593]]}, "structure_after_r2SCAN": {"cell_angstrom": [10.5, 10.5, 28.0], "elements": "Si O Si O O Si Si O Si O O O O Si O Si O O O O Si O Si O O Si Si Si O O O O Si O O Si O O O Si O O O Si O Si O O O O O O O Si Si O O O O O O O Si Si Si O Si O O Si O O O Hf O O O Hf Hf O Hf O O O O O O O O O O Hf O O O Hf O O O Hf O O O O O Hf O O O Hf O Hf O Hf Hf O Hf O O O O O Hf Hf O Hf Hf O O O Hf O Hf Hf O O Hf O O O Hf O Hf Hf O Ga Ga O O O Ga Sn Ga O O O Sn O O Ga O O O Ga O", "tags": "000011000110111111111010000111101010110101001101010011001110000000001100122111212212122122211111112122112221221221221211122211112212211221222111111111111111111111111", "positions_angstrom": [[4.75, 7.036, 8.352], [2.42, 5.132, 5.606], [0.911, 1.338, 5.871], [9.968, 1.146, 5.102], [9.12, 1.674, 11.941], [7.144, 5.51, 9.0], [4.015, 5.354, 5.984], [6.361, 6.863, 8.562], [9.177, 10.267, 5.535], [10.343, 7.897, 9.7], [5.737, 0.305, 11.896], [8.077, 5.046, 7.705], [5.699, 4.017, 14.395], [2.161, 9.874, 12.055], [5.964, 4.574, 9.672], [10.303, 8.274, 11.296], [3.296, 4.613, 9.841], [9.453, 4.545, 12.079], [4.481, 0.215, 8.863], [2.102, 9.002, 8.865], [1.908, 4.796, 9.051], [4.184, 5.686, 7.593], [3.597, 9.42, 9.432], [8.884, 2.545, 7.817], [4.571, 6.675, 5.196], [6.017, 2.934, 5.959], [1.333, 4.062, 6.2], [5.963, 1.641, 11.044], [1.267, 8.497, 11.967], [7.317, 6.047, 12.825], [3.324, 9.887, 10.955], [9.097, 10.41, 7.175], [0.583, 4.43, 11.66], [2.568, 8.235, 5.215], [1.983, 3.7, 17.55], [8.727, 3.839, 6.844], [9.402, 9.596, 11.468], [6.772, 1.314, 9.653], [7.56, 3.459, 5.754], [8.533, 5.864, 11.772], [10.188, 4.301, 6.206], [6.69, 2.71, 12.008], [1.618, 2.688, 5.365], [0.97, 7.788, 8.568], [1.66, 6.336, 8.639], [10.002, 0.58, 11.188], [4.386, 8.223, 7.292], [1.065, 0.524, 11.689], [6.209, 0.022, 7.211], [9.863, 0.807, 9.596], [0.701, 8.116, 7.033], [10.209, 9.089, 5.014], [0.702, 4.387, 10.059], [4.654, 4.103, 10.539], [6.171, 10.5, 5.581], [0.667, 1.459, 7.471], [8.143, 5.829, 10.221], [4.601, 4.686, 12.062], [4.264, 7.878, 9.655], [5.818, 1.536, 5.119], [7.659, 10.104, 5.005], [1.819, 3.884, 7.721], [4.148, 8.184, 5.669], [5.887, 1.155, 8.32], [1.2, 8.951, 5.729], [4.926, 4.071, 5.566], [9.696, 1.158, 8.061], [5.078, 9.391, 5.08], [0.98, 3.093, 12.454], [4.411, 4.762, 13.658], [1.77, 10.483, 5.741], [5.759, 2.565, 7.53], [2.574, 0.657, 19.09], [4.785, 2.606, 22.368], [0.785, 9.61, 20.78], [4.367, 4.336, 19.2], [4.231, 2.566, 17.22], [10.605, 9.312, 18.867], [7.451, 7.856, 21.266], [5.74, 4.6, 17.226], [4.788, 6.105, 22.367], [3.642, 0.857, 22.79], [6.581, 6.554, 15.606], [6.084, 7.855, 22.738], [8.572, 8.095, 14.957], [0.787, 6.108, 20.78], [6.036, 9.609, 20.782], [8.764, 5.294, 16.747], [0.832, 4.356, 22.735], [8.561, 2.606, 20.977], [8.564, 6.107, 20.975], [7.154, 4.457, 15.839], [4.659, 7.916, 19.149], [10.106, 0.861, 14.39], [7.148, 6.779, 18.3], [4.788, 7.599, 15.534], [4.259, 6.292, 14.18], [1.966, 8.286, 18.964], [8.892, 4.356, 22.788], [9.012, 5.867, 18.746], [6.033, 2.608, 20.781], [3.644, 7.857, 22.789], [7.362, 1.286, 19.201], [0.381, 6.236, 17.916], [0.782, 2.605, 20.777], [10.037, 2.605, 22.365], [3.641, 4.357, 22.793], [5.866, 0.898, 14.647], [6.083, 4.355, 22.738], [10.04, 9.605, 22.368], [10.127, 0.687, 18.641], [10.036, 6.105, 22.365], [0.835, 0.857, 22.737], [5.321, 6.109, 18.782], [2.2, 4.357, 21.264], [3.314, 9.607, 20.978], [10.388, 0.542, 16.22], [6.036, 6.106, 20.78], [6.099, 8.938, 16.596], [8.333, 10.226, 16.761], [5.178, 0.501, 18.064], [8.894, 0.858, 22.792], [4.787, 9.607, 22.367], [7.45, 0.856, 21.267], [1.394, 5.622, 12.39], [7.942, 8.154, 16.785], [1.754, 7.383, 16.988], [10.678, 3.963, 14.794], [3.311, 2.607, 20.979], [3.314, 6.105, 20.978], [3.819, 9.53, 18.493], [6.084, 0.858, 22.739], [2.2, 0.856, 21.263], [10.757, 4.417, 16.757], [0.403, 8.981, 16.872], [8.562, 9.607, 20.984], [2.202, 7.856, 21.264], [9.122, 8.023, 18.75], [8.893, 7.854, 22.792], [0.834, 7.858, 22.736], [7.449, 4.356, 21.264], [7.416, 4.203, 19.192], [5.775, 2.781, 18.634], [8.971, 2.353, 18.604], [4.631, 2.479, 10.561], [7.248, 7.48, 13.906], [4.878, 10.15, 13.302], [7.114, 2.484, 16.994], [5.677, 8.575, 13.931], [3.062, 9.991, 13.432], [6.553, 2.408, 13.741], [9.841, 2.601, 13.517], [2.564, 1.867, 17.65], [1.412, 5.998, 15.613], [3.378, 8.729, 16.633], [9.494, 7.124, 12.064], [6.494, 0.505, 16.55], [3.152, 4.014, 14.337], [9.963, 4.092, 18.832], [3.722, 4.359, 17.219], [8.088, 3.1, 14.506], [3.746, 6.243, 17.127], [9.852, 2.479, 16.803], [1.608, 4.942, 14.058], [1.764, 0.925, 16.392]]}, "run_times": ["melt and quench of 2 cells with the learned potential PET-MAD, 64 runs (165 atoms): 4,170 to 7,216 s each on 4 vCPUs (AMD EPYC).", "r²SCAN relaxation, 128 runs (165 atoms): 129 to 1,462 s each on 16 vCPUs (AMD EPYC, Intel Xeon).", "HSE06 single point, 4 runs (165 atoms): 573 to 1,313 s each on 16 vCPUs (AMD EPYC, Intel Xeon)."]}